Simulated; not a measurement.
{"formula": "RbMnInCl4", "space_group": "P2_1/m", "property": "relaxed structure and formation energy", "method": {"name": "r²SCAN+U+rVV10 (U = 1.7 eV on Mn)", "program": "dft", "known_error": "On oxides and halides with a U in our tests, it missed measured formation enthalpies by 0.03 eV per atom and volumes by 2% on average. Its competing phases and elements may have used any of our builds. Put on one zero, their energies agreed within 0.13 meV per atom in nine of ten, but about one magnetic run in fifty ended in another state."}, "notes": ["A learned potential took the relaxation's first steps, and DFT finished it. No distortion of lower symmetry was looked for, except any that an order of spins or orbitals brings, so the crystal may be unstable against one.", "The hull is built from a list of measured and predicted phases of these elements, in the same method. Most of those were relaxed by a learned potential and then loosely by DFT, which in a few left the potential's cell as it was.", "The energies of the metals with a U, and of O₂, F₂ and Cl₂, each have a shift that is fitted to measured formation enthalpies.", "A label such as Cl1 counts that element's sites, in the structure's order.", "The formation energy is relative to bcc Rb, Mn's fitted energy, fcc In and Cl₂'s fitted energy.", "Our list of phases has no other structure of this formula, so none was compared.", "In our tests on five chlorides and bromides, the gap in r²SCAN with a U was up to 1.5 eV too narrow.", "r²SCAN+U+rVV10 can choose the wrong magnetic order, or give one to a crystal that really has none."], "caution": "Some of these results are doubtful; see the notes after them.", "structure": {"cell": {"a": 6.463, "b": 7.086, "c": 9.871, "beta": 114.56}, "sites": [["Rb", "2e", 0.1416, 0.25, 0.4087], ["Mn", "2e", 0.7165, 0.25, 0.7881], ["In", "2e", 0.3719, 0.25, 1.0275], ["Cl", "2e", 0.9325, 0.25, 0.0512], ["Cl", "2e", 0.9648, 0.25, 0.6714], ["Cl", "4f", 0.5219, 0.0159, 0.2961]], "relaxed_in": "r²SCAN+U+rVV10 (U = 1.7 eV on Mn)", "before_relaxation": {"source": "a calculated one from the Alexandria database", "space_group": "P2_1/m", "cell": {"a": 7.215, "b": 7.404, "c": 9.392, "beta": 110.62}, "sites": [["Rb", "2e", 0.2106, 0.25, 0.4324], ["Mn", "2e", 0.7353, 0.25, 0.8004], ["In", "2e", 0.3065, 0.25, 0.9789], ["Cl", "2e", 0.9329, 0.25, 0.0606], ["Cl", "2e", 0.9413, 0.25, 0.6544], ["Cl", "4f", 0.4783, 0.0005, 0.2644]]}}, "values": {"formation_energy_eV_per_atom": -1.593, "energy_above_hull_meV_per_atom": 61, "band_gap_eV": 2.96, "gap_is_direct": true, "least_direct_gap_eV": 2.96, "density_g_per_cm3": 3.21, "volume_Å3_per_atom": 29.37, "magnetic_order": "antiferromagnetic", "kind_of_order_is_decided_in_this_method": true, "net_moment_μB_per_formula_unit": 0.0, "dimensions_of_bonding": 3, "is_polar": false, "nearest_neighbours_Å": {"Mn–Cl": 2.33, "In–Cl": 2.93, "Rb–Cl": 3.21}, "neighbours": {"Rb": "10 Cl at 3.21 to 4.04 Å and 1 Mn at 4.03 Å", "Mn": "4 Cl (1 at 2.33, 2 at 2.36 and 1 at 2.38 Å) [MnCl₄ tetrahedron, angles 106 to 113°]", "In": "4 Cl (2 at 2.93, 1 at 2.95 and 1 at 3.40 Å) [InCl₄, all to one side, with angles of 69, 74, 84 and 139°; 1 more Cl at 3.53 Å]", "Cl1": "1 Mn at 2.38 Å, 1 In at 2.95 Å and 1 Rb at 3.21 Å", "Cl2": "1 Mn at 2.33 Å, 3 Rb (1 at 3.24 and 2 at 3.63 Å) and 1 In at 3.40 Å", "Cl3": "1 Mn at 2.36 Å, 1 In at 2.93 Å (Mn–Cl–In 102°) and 3 Rb (1 at 3.39, 1 at 3.51 and 1 at 4.04 Å)"}, "shortest_distances_of_other_pairs_Å": {"Mn–In": 3.86}, "lowest_mixture_of_other_formulas": [{"formula": "RbMnCl3", "space_group": "P6_3/mmc", "share_of_atoms": 0.714, "formation_energy_eV_per_atom": -1.933, "structure_is_from": "the Materials Project"}, {"formula": "In7Cl9", "space_group": "Pa-3", "share_of_atoms": 0.254, "formation_energy_eV_per_atom": -1.074, "structure_is_from": "the Materials Project"}, {"formula": "In", "share_of_atoms": 0.032}], "energy_above_that_mixture_meV_per_atom": 61}, "notes_on_the_results": {"notes": ["The lowest orders that were compared lie within 1 meV per magnetic atom of each other, so in this method the crystal would order only below about 10 K, if at all, unless other pairs of spins couple more strongly.", "The crystal's relaxation moved far from the starting structure.", "Through its 4 Cl, Mn shares an edge with 1 In, and corners with 2 In. Through its 4 Cl, In shares an edge with 1 Mn, and corners with 2 Mn. That count leaves out Rb.", "Occupations of the d shells' natural orbitals, out of 1 for each spin, with U = 1.7 eV on Mn: Mn, majority 1.00 × 2, 0.99 × 3 and minority 0.08 × 2, 0.07, 0.04 × 2.", "The band gap is direct, at a point near k = (0.5, 0.13, 0). The valence bands are as high at the zone-boundary point k = (0.5, 0, 0), to within 0.01 eV. Here k is in the reciprocal axes of the conventional cell."]}, "run_times": {"relaxation_and_ground_state": ["The learned potential PET-OMat, first guess at the structure, which DFT may not use (14 atoms): 9 s on 4 vCPUs (AMD EPYC).", "r²SCAN+U+rVV10 single point, 15 runs (spin-polarised): from 5 s (14 atoms, 3×3×3 k-mesh) to 20 s (28 atoms, 24 k-points, light settings) on 16 vCPUs, summing to 2.3 min.", "r²SCAN+U+rVV10 single point, 4 runs (14 atoms, spin-polarised, light settings): from 19 s to 26 s (both of those: 18 k-points) on 4 vCPUs (Intel Xeon), summing to 86 s.", "r²SCAN+U+rVV10 relaxation, 4 runs (14 atoms, spin-polarised): from 12 s (24 k-points, 6 steps) to 18 s (3×3×3 k-mesh, 10 steps) on 16 vCPUs (AMD EPYC), summing to 61 s.", "r²SCAN+U+rVV10 single point with band energies, 3 runs (14 atoms, 90 k-points, spin-polarised): from 18 s (bands at 44 k-points) to 49 s (bands at 33 k-points) on 16 vCPUs, summing to 91 s.", "Together these used 84 vCPU-minutes."]}}